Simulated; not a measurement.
{"material": "amorphous Si₅₈Al₄₂ oxynitride with 55% N", "nominal_atomic_percent": {"Al": 17.47, "N": 32.12, "O": 26.28, "Si": 24.13}, "how_its_cells_were_made": "The learned potential PET-MAD-S 1.6 cooled 6 melts of about 99 atoms (starting temperature 3800 to 4400 K) at 83 to 97 K/ps, with its pressure corrected to DFT's, to 45% of their starting temperature, and then to 300 K in a few ps. VASP, in r²SCAN+rVV10 without spin, then relaxed each glass's atoms and volume at 0 K. Springs kept the hot anions from pairing. So fast a quench leaves more disorder than a real glass has, and the composition may really crystallise or unmix.", "cell": "Number 4 of 6. One cell's values scatter about the glass's.", "atoms_in_the_cell": {"Al": 18, "N": 32, "O": 27, "Si": 24}, "structure": {"method": "A learned potential's quench, last relaxed in r²SCAN+rVV10 by our DFT code.", "cubic_cell_side_angstrom": 10.515, "positions_angstrom": {"Al": [[0.01, 4.51, 4.83], [5.76, 1.64, 0.14], [2.11, 2.14, 4.13], [7.89, 0.1, 3.53], [2.75, 8.92, 7.51], [7.44, 8.64, 6.36], [10.49, 7.26, 6.4], [6.31, 10.16, 8.32], [3.61, 8.23, 2.6], [9.75, 7.64, 8.81], [5.42, 4.61, 10.29], [0.58, 7.44, 1.22], [3.43, 1.37, 7.04], [2.82, 3.99, 1.82], [3.0, 9.72, 4.64], [4.19, 1.12, 2.28], [5.92, 9.08, 3.67], [2.71, 3.59, 9.52]], "N": [[2.99, 7.78, 4.41], [7.79, 8.96, 4.36], [2.28, 2.27, 5.97], [3.75, 7.41, 7.19], [9.13, 8.45, 7.22], [3.07, 2.49, 2.74], [7.75, 6.15, 2.9], [7.46, 2.48, 6.83], [7.27, 10.32, 6.83], [2.65, 4.78, 8.13], [5.25, 1.38, 7.28], [6.45, 0.07, 10.05], [6.75, 7.89, 0.49], [5.81, 1.97, 1.92], [9.58, 0.67, 3.23], [5.92, 3.05, 9.46], [4.14, 5.68, 5.09], [8.28, 6.63, 9.35], [5.29, 6.05, 9.14], [0.41, 8.41, 10.12], [10.36, 0.59, 6.05], [2.9, 9.61, 9.25], [1.05, 8.66, 7.06], [10.47, 3.53, 6.89], [4.22, 9.94, 3.24], [1.29, 5.64, 5.62], [2.3, 8.1, 1.37], [9.22, 6.8, 5.08], [10.25, 5.78, 0.9], [0.3, 2.73, 4.32], [10.47, 6.01, 7.98], [6.6, 1.08, 4.42]], "O": [[6.65, 5.76, 5.47], [5.58, 8.3, 5.35], [10.03, 2.94, 1.58], [10.18, 0.09, 8.65], [8.72, 4.32, 5.21], [8.92, 9.9, 0.42], [5.34, 7.55, 2.71], [8.09, 2.91, 3.17], [9.57, 3.98, 9.69], [10.12, 5.05, 3.28], [9.79, 7.65, 2.49], [3.84, 0.98, 0.48], [5.76, 3.64, 4.22], [1.5, 3.77, 0.34], [3.81, 4.11, 0.31], [2.7, 6.94, 9.53], [3.3, 10.19, 6.35], [6.44, 8.34, 8.22], [2.7, 1.83, 8.85], [0.01, 8.95, 4.46], [8.07, 4.69, 7.71], [6.01, 5.33, 1.21], [6.96, 9.87, 2.19], [1.69, 0.29, 4.05], [2.41, 5.34, 2.97], [5.27, 4.03, 6.89], [1.11, 0.5, 0.21]], "Si": [[9.19, 8.12, 4.04], [10.36, 10.08, 10.18], [5.42, 4.66, 5.41], [2.61, 0.59, 10.0], [8.0, 5.75, 4.61], [1.17, 4.97, 7.28], [6.66, 1.12, 6.12], [0.1, 0.05, 4.41], [6.02, 2.87, 7.8], [9.62, 2.37, 3.04], [9.34, 6.0, 2.29], [6.63, 7.16, 9.36], [6.46, 6.74, 1.79], [3.72, 6.25, 8.43], [9.08, 5.28, 8.81], [7.26, 9.56, 0.6], [2.59, 6.0, 4.45], [8.67, 3.6, 6.72], [0.6, 2.15, 6.06], [10.27, 9.78, 7.21], [6.5, 2.46, 3.35], [4.3, 7.32, 5.62], [2.25, 8.33, 10.19], [10.44, 4.12, 0.54]]}}, "density": {"method": "The volume that VASP's r²SCAN+rVV10 gave after the learned potential's quench.", "known_error": "It was 4% from the measured density (root mean square) in 45 oxide glasses and dense films.", "g_per_cm3": 2.91}, "thermal_conductivity": {"method": "Calculated by the harmonic theory of Allen and Feldman, in r²SCAN+rVV10 without spin, by our plane-wave PAW DFT code. That relaxed the cell's atoms again at its volume, to 0.003 eV/Å, and found its force constants by perturbation theory, at 500 eV and Γ. They were interpolated to 4×4×4 wavevectors, with the long-ranged forces of the Born charges. A mode's diffusivity sums its couplings to the others by the heat flux, and we gave that sum's delta function a Gaussian's standard deviation of 1.6 meV, which is four spacings of the lower half of the modes. The modes have Bose–Einstein statistics, and the structure is frozen at every temperature. Anharmonicity, the long free paths of sound waves, any electrons' heat and a film's interfaces are left out.", "known_error": "It usually reads low, and it failed its check on films. For about 55 bulk oxide glasses at room temperature, it gave a median 0.8 of the measured value, and 0.65 to 1.1 for eight in ten. About a quarter of those were measured as diffusivities, which we multiplied by our own heat capacities. For 19 oxide and nitride films the median was 0.8 too, but that range was 0.5 to 1.6, and it predicted the changes between one laboratory's films no better than assuming none. In–Zn and In–Ga–Zn oxides read 0.45 to 0.75, and no oxide of Hf or Zr could be checked. Other temperatures are nearly unchecked, and the cold values can be much lower still, as Si₃N₄'s was at 100 K.", "cautions": ["Some of these results are doubtful; see the notes after them."], "at_300_k_w_per_m_k": 1.29, "along_x_y_and_z_at_300_k_w_per_m_k": [1.21, 1.29, 1.36], "by_temperature_w_per_m_k": {"100 K": 0.496, "150 K": 0.787, "200 K": 1.01, "250 K": 1.17, "300 K": 1.29, "400 K": 1.45, "500 K": 1.54, "600 K": 1.6}, "notes_on_the_results": {"cautions": ["In this cell, halving or doubling the Gaussian changes the value at 100 K by 11%."]}}, "dielectric_response": {"method": "Perturbation theory in r²SCAN+rVV10 by our DFT code, on a shifted 2×2×2 mesh, with the ions' part from the harmonic modes at Γ. One soft mode can dominate that part in a cell.", "known_error": "These weren't themselves checked against measurements. In 356 oxide cells both constants were a median 2% above those of a method in VASP, whose static constant erred by about 25% against measured oxides. That one was 1.6 to 1.8 times too high for five of nine films with much La or Zr, and only 0.4 to 0.6 of the four highest measured constants, those of Nb₂O₅, SrTa₂O₆, LaLuO₃ and a bismuth borate.", "electronic_dielectric_constant": 3.38, "static_dielectric_constant": 7.78, "mean_born_charges_e": {"Al": 2.71, "N": -2.27, "O": -1.97, "Si": 3.21}}, "run_times": ["r²SCAN+rVV10 relaxation, perturbation theory with a field and Allen–Feldman sums in our DFT code (101 atoms): 369 s on 16 vCPUs (AMD EPYC)."]}